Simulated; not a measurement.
{"formula": "CrPSe3", "space_group": "P2_1/m", "property": "Bader charges", "method": {"name": "r²SCAN+rVV10, with Bader's analysis of the density", "program": "our DFT code", "known_error": "In our tests on over 100 crystals, our DFT code's and VASP's mean charges of an element differed by 0.01 e in the median, and by about 0.3 e at most, in perchlorates, where our DFT code's match a calculation with all the electrons."}, "notes": ["Sites are numbered by element in the order of the structure's list, and are given only where an element's atoms differ by 0.05 e or more.", "A Bader charge is not an oxidation state: in a salt it's usually smaller, and in an alloy it also counts how the atoms share the space.", "Our own script averages the atoms' charges, and gives any maximum of the density on a bond between two like atoms of a non-metal or metalloid to those atoms.", "The remaining notes are on the crystal's structure and ground state.", "Without a U, the gap in r²SCAN+rVV10 of a compound with moments on an open d shell can be several times too narrow.", "r²SCAN+rVV10 can choose the wrong magnetic order, or give one to a crystal that really has none."], "caution": "The crystal's structure or ground state is in some doubt; see the notes after the results.", "structure": {"cell": {"a": 6.174, "b": 11.258, "c": 6.991, "beta": 112.96}, "sites": [["Cr", "4f", 0.2444, 0.0841, 0.4721], ["P", "2e", 0.6266, 0.25, 0.2246], ["P", "2e", 0.7849, 0.25, 0.5721], ["Se", "2e", 0.0032, 0.25, 0.2186], ["Se", "2e", 0.4976, 0.25, 0.6914], ["Se", "4f", 0.0199, 0.0936, 0.7123], ["Se", "4f", 0.4761, 0.0445, 0.2539]], "relaxed_in": "r²SCAN+rVV10", "starting_structure": "a calculated one from the Materials Project"}, "values": {"mean_charges_e": {"Cr": 1.22, "P": 0.36, "Se": -0.53}, "charges_of_unlike_sites_e": {"Se1": -0.59, "Se2": -0.44, "Se3": -0.46, "Se4": -0.61}, "mean_basin_volumes_Å3": {"Cr": 10.8, "P": 16.8, "Se": 28.1}}, "ground_state": {"method": "r²SCAN+rVV10", "program": "our DFT code", "energy_above_hull_meV_per_atom": 26, "magnetic_order": "ferromagnetic", "kind_of_order_is_decided_in_this_method": false}, "notes_on_the_results": {"notes": ["The remaining notes are on the crystal's structure and ground state.", "The crystal's relaxation began in space group C2/m with 10 atoms in the primitive cell, and didn't keep that symmetry.", "The magnetic order is undecided, since an order that lay near or below parallel spins in rougher runs has no final run on this structure.", "The gap depends on the magnetic order: on the k-points of the final runs in r²SCAN+rVV10, an order with opposed spins at +18.7 meV per Cr has a gap about 0.5 eV wider than the given order's."]}, "run_times": {"this_property": ["Our DFT code, r²SCAN+rVV10 single point with Bader charges (40 atoms, 128 k-points, spin-polarised): 7.8 min on 16 vCPUs (AMD EPYC)."]}}